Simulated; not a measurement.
{"material": "amorphous Zn₈₀Zr₂₀ oxide", "family": "amorphous oxide semiconductors", "design": {"base": "Zn", "second": "Zr", "second_percent": 20, "third": null, "third_percent": 0, "fourth": null, "fourth_percent": 0}, "nominal_atomic_percent": {"O": 54.55, "Zn": 36.36, "Zr": 9.09}, "method": "One cell of this glass, which learned potentials quenched from the melt and DFT then relaxed. One cell's values scatter about the glass's. Springs kept the hot anions from pairing. So fast a quench leaves more disorder than a real glass has, and the composition may really crystallise or unmix. VASP then calculated the cells in r²SCAN+rVV10 at one k-point, without spin. A cell counts as relaxed if no force is over 0.15 eV/Å. A learned potential proposes how the ions follow a strain or a field, and directions in which it slides are pinned. That can leave one cell's modulus a fifth too high. The moduli are Voigt's averages, an upper bound. Neighbours are counted within 1.32 times the cation's usual distance to its three nearest anions, and their means are over the cations. The mean bond length averages each kind of bond's median. The formation energy is from the elements' crystals and molecules, whose runs had their own cutoff and k-meshes, with no correction. The electrons' responses are plain r²SCAN's. ε∞ is from our DFT code, by perturbation theory on a 3×3×3 mesh, with the cells as VASP had relaxed them. The ions' part of κ is VASP's, with Born charges from a finite field at one k-point. The spectrum is VASP's, of independent electrons on a 3×3×3 mesh, with the empty bands raised by HSE06's shift. Tauc's line is fitted where α is 30,000 to 200,000 per cm, and no gap is given where it ends well below the cells' lowest transitions. The index is at 633 nm, from our DFT code's ε∞, with that spectrum's dispersion.", "check_against_measurements": {"summary": "Against measurements on dense films and bulk glasses of oxides and oxynitrides, this method's mean error, and its root-mean-square error in a change, were: density 1% low and 5% (45 cases); Young's modulus 18% low and 21% (29 cases); index 1% high and 3% (34 cases); dielectric constant κ 3% low and 37% (76 cases); Tauc gap 13% low and 23% (31 cases, and 1 with no value). Over amorphous materials of all sorts, they were 1% high and 2% for 50 bond lengths, and 1% high and 13% for 53 coordination numbers. No formation energy or thermal conductivity was compared. Those cases had ε∞ from VASP's finite field at one k-point, so the index and κ with our DFT code's ε∞ haven't been compared with measurements.", "properties": {"density": {"bar": "met", "least_change_taken_as_resolved": "12%"}, "Young's modulus": {"bar": "missed, with an error in a change of 21% (23% among films), against a bar of 11% and 64% for predicting no change", "least_change_taken_as_resolved": "26%"}, "refractive index": {"bar": "missed, with an error in a change of 4.1% among films, against a bar of 3.5% and 19% for predicting no change", "least_change_taken_as_resolved": "7%"}, "dielectric constant κ": {"bar": "missed, with an error in a change of 37% (45% among films), against a bar of 15% and 90% for predicting no change", "least_change_taken_as_resolved": "57%"}, "mean bond length": {"bar": "missed, with an error in a change of 2.7% among films, against a bar of 2% and 22% for predicting no change", "least_change_taken_as_resolved": "4%"}, "mean coordination number": {"bar": "missed, with an error in a change of 13% (15% among films), against a bar of 10% and 69% for predicting no change", "least_change_taken_as_resolved": "17%"}}}, "atoms_in_the_cell": {"O": 54, "Zn": 36, "Zr": 9}, "density_g_per_cm3": 5.708, "youngs_modulus_gpa": 102.388, "mean_coordination": 4.711, "mean_bond_length_angstrom": 2.029, "formation_energy_ev_per_atom": -2.11, "static_dielectric_constant": 17.394, "refractive_index": 2.128, "bulk_modulus_gpa": 121.958, "shear_modulus_gpa": 37.64, "electronic_dielectric_constant": 4.345, "hse06_gap_between_levels_at_gamma_ev": 3.206, "failures": [], "structure_from_the_learned_potential": {"cubic_cell_side_angstrom": 10.583, "positions_angstrom": {"O": [[4.474, 5.876, 10.382], [9.079, 5.19, 5.735], [7.133, 7.349, 4.303], [0.507, 0.428, 3.874], [5.715, 9.235, 2.772], [9.907, 7.865, 6.093], [8.487, 9.562, 3.542], [8.289, 8.539, 0.964], [9.947, 7.615, 9.104], [6.67, 0.662, 8.431], [3.735, 10.438, 8.661], [7.106, 3.025, 0.573], [6.479, 1.475, 3.156], [2.43, 3.977, 7.287], [1.833, 0.841, 6.544], [4.131, 6.141, 4.222], [2.719, 8.853, 3.261], [4.494, 8.61, 6.065], [1.997, 3.039, 4.383], [9.909, 4.677, 0.352], [3.149, 8.857, 0.46], [0.726, 6.979, 0.809], [10.451, 2.724, 6.602], [0.909, 9.764, 8.702], [4.767, 2.946, 9.129], [6.151, 0.417, 0.415], [5.075, 5.577, 7.153], [4.687, 2.517, 5.952], [7.186, 5.591, 9.437], [9.023, 10.462, 8.985], [2.108, 4.67, 2.338], [8.814, 0.622, 0.987], [3.335, 1.005, 0.949], [2.138, 6.914, 8.422], [6.996, 6.208, 1.698], [9.38, 2.45, 9.047], [7.234, 3.01, 6.67], [10.002, 5.175, 8.195], [1.432, 1.732, 9.306], [5.425, 8.102, 9.3], [1.617, 5.887, 5.558], [1.712, 8.903, 5.788], [10.457, 7.951, 3.374], [9.421, 5.641, 3.09], [0.68, 9.936, 0.903], [9.356, 0.139, 6.307], [0.867, 2.309, 1.601], [6.584, 0.086, 5.61], [4.384, 3.355, 1.742], [1.924, 4.402, 10.124], [7.408, 7.967, 7.304], [3.587, 0.913, 3.626], [9.014, 2.404, 4.003], [6.507, 4.357, 3.986]], "Zn": [[3.352, 4.929, 0.92], [5.79, 4.214, 5.813], [10.532, 6.409, 4.745], [8.829, 3.77, 7.389], [8.427, 6.645, 8.45], [5.499, 7.537, 7.386], [0.621, 4.561, 6.728], [5.432, 4.804, 8.972], [2.771, 2.461, 6.115], [7.931, 1.541, 5.336], [3.537, 7.496, 9.751], [3.114, 5.777, 7.06], [8.152, 6.864, 5.897], [3.977, 9.817, 2.106], [8.471, 4.227, 4.15], [6.197, 6.941, 0.086], [5.809, 6.095, 3.354], [0.335, 5.26, 1.94], [1.469, 8.305, 1.952], [0.197, 2.292, 4.694], [2.653, 4.947, 4.178], [6.284, 3.25, 2.411], [2.823, 3.111, 8.948], [5.678, 2.029, 7.544], [5.472, 9.993, 9.422], [0.766, 8.148, 7.465], [10.406, 0.793, 2.087], [5.986, 8.973, 4.759], [3.153, 7.72, 4.809], [0.294, 3.001, 10.441], [2.27, 10.398, 4.497], [4.959, 2.061, 0.297], [7.995, 4.759, 0.446], [5.221, 1.19, 4.634], [7.685, 9.947, 7.23], [3.09, 9.86, 6.958]], "Zr": [[2.319, 10.496, 10.105], [9.784, 9.208, 10.314], [7.164, 10.502, 2.197], [8.47, 7.483, 2.699], [0.076, 1.033, 7.808], [2.661, 2.433, 2.468], [10.114, 9.457, 4.817], [7.878, 1.468, 9.964], [0.627, 5.913, 9.673]]}}, "structure_relaxed_by_dft": {"cubic_cell_side_angstrom": 10.552, "positions_angstrom": {"O": [[4.473, 5.879, 10.357], [9.143, 5.141, 5.705], [7.133, 7.313, 4.296], [0.543, 0.428, 3.873], [5.729, 9.157, 2.753], [9.888, 7.833, 6.053], [8.458, 9.528, 3.529], [8.239, 8.5, 0.935], [9.905, 7.606, 9.009], [6.657, 0.654, 8.4], [3.729, 10.422, 8.63], [7.058, 3.001, 0.577], [6.448, 1.468, 3.181], [2.361, 3.979, 7.258], [1.814, 0.843, 6.588], [4.174, 6.073, 4.276], [2.766, 8.754, 3.225], [4.455, 8.588, 6.047], [1.996, 3.03, 4.371], [9.868, 4.686, 0.352], [3.136, 8.823, 0.452], [0.57, 7.076, 0.752], [10.399, 2.702, 6.592], [0.914, 9.725, 8.696], [4.737, 2.935, 9.098], [6.123, 0.409, 0.428], [5.052, 5.559, 7.14], [4.656, 2.523, 5.937], [7.168, 5.549, 9.409], [8.994, 10.41, 8.981], [2.093, 4.721, 2.343], [8.779, 0.609, 1.002], [3.336, 1.017, 0.953], [2.126, 6.906, 8.394], [6.978, 6.178, 1.694], [9.349, 2.442, 9.043], [7.206, 3.006, 6.652], [9.958, 5.146, 8.186], [1.422, 1.738, 9.308], [5.427, 8.084, 9.26], [1.655, 5.927, 5.522], [1.678, 8.904, 5.735], [10.44, 7.953, 3.34], [9.391, 5.638, 3.077], [0.69, 9.955, 0.908], [9.313, 0.14, 6.288], [0.863, 2.337, 1.607], [6.558, 0.067, 5.6], [4.36, 3.377, 1.763], [1.918, 4.432, 10.106], [7.386, 7.915, 7.248], [3.582, 0.893, 3.601], [9.009, 2.347, 3.946], [6.532, 4.338, 3.985]], "Zn": [[3.345, 4.955, 0.934], [5.759, 4.221, 5.787], [10.546, 6.418, 4.679], [8.783, 3.738, 7.419], [8.372, 6.629, 8.429], [5.478, 7.509, 7.35], [0.56, 4.579, 6.649], [5.411, 4.781, 8.959], [2.745, 2.451, 6.115], [7.899, 1.542, 5.32], [3.538, 7.483, 9.696], [3.096, 5.752, 7.049], [8.171, 6.804, 5.861], [4.006, 9.757, 2.066], [8.495, 4.186, 4.119], [6.194, 6.937, 0.083], [5.808, 6.063, 3.338], [0.325, 5.268, 1.926], [1.482, 8.284, 1.923], [0.204, 2.261, 4.71], [2.682, 4.904, 4.182], [6.258, 3.238, 2.425], [2.794, 3.132, 8.921], [5.643, 2.015, 7.523], [5.453, 9.97, 9.396], [0.755, 8.138, 7.436], [10.351, 0.83, 2.111], [5.974, 8.921, 4.749], [3.122, 7.643, 4.806], [0.28, 3.012, 10.419], [2.302, 10.3, 4.42], [4.953, 2.077, 0.308], [7.954, 4.739, 0.481], [5.185, 1.162, 4.653], [7.678, 9.896, 7.221], [3.087, 9.847, 6.919]], "Zr": [[2.315, 10.487, 10.078], [9.786, 9.144, 10.306], [7.144, 10.479, 2.203], [8.441, 7.472, 2.68], [0.076, 1.026, 7.802], [2.656, 2.431, 2.463], [10.094, 9.438, 4.806], [7.849, 1.442, 9.937], [0.596, 5.915, 9.629]]}}, "run_times": ["r²SCAN response to a field in our DFT code, 4 runs (99 atoms): 27 to 33 s each on one H100."]}